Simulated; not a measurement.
{"material": "amorphous SiO₂/largely crystalline HfO₂ with an oxide layer of 75% Pb and 25% V", "family": "dipole layers between amorphous silica and largely crystalline hafnia", "design": {"dopant": "Pb", "codopant": "V", "share": 25}, "added_cations_1e14_per_cm2": {"Pb": 5.44, "V": 1.81}, "method": "Learned potentials made this structure. NEP89 quenched the two films, and PET-MAD relaxed them, and then, with every mass set to 25 u, melted the middle of the stack at 5000 K, held it at 3200 K for 4.5 ps, cooled it to 1400 K in 9 ps and then to 100 K, and relaxed it. r²SCAN at 500 eV (PAW, Γ point, dipole correction) then relaxed it for up to 12 steps, towards 0.12 eV/Å. Atoms tagged 0 stayed where the potentials put them, and those tagged 2 moved as one body. The undoped stacks' and crystalline oxides' values were calculated beforehand in the DFT code, with the same PAW files. A threshold shift is the vacuum step of a blank, which is the same stack with a layer of HfO₂, less this stack's.", "check_against_measurements": "This method missed its check: for six elements, differences between mean shifts were 0.32 V off, where 0.25 was allowed and predicting no change gives 0.44. That supports a large change's direction, and not its size. The other quantities are unchecked. No measured shift was compared for Pb. No measured shift was compared for V.", "limits": "There is no silicon channel, gate metal or fixed charge, and the layer was put at the interface by hand. The potentials have no explicit long-range electrostatics. PET-MAD's energies favour large dipoles more than r²SCAN's do, so it probably exaggerates differences between layers. The slab's free faces can set its gap. The melt's height is fixed by an assumed volume for each oxide, which the added thickness mostly repeats.", "note": "This is one small glass. Its step scatters from glass to glass by 0.6 to 1.2 V, depending on the layer, so only the mean of many is a prediction. A state's shares are as the DFT code divides it among the atoms, and another division would give other shares.", "zero_of_the_shifts": "The blank only adds HfO₂ to HfO₂, which should shift nothing, yet its vacuum step lies 0.26 ± 0.05 V from that of the stack with no layer, for an unknown cause. So the zero of these shifts is unsure by about that much, and those from the blank were mostly more negative than the measured ones.", "threshold_shift_of_all_cells_V": {"mean": -0.784, "standard_error": 0.07, "cells": 127, "mean_from_the_stack_with_no_layer": -0.523}, "r2SCAN": {"vacuum_step_hafnia_less_silica_eV": -0.732, "slab_gap_eV": 2.77, "highest_filled_state_shares": {"O": 0.72, "Si": 0.02, "Hf": 0.01, "Pb": 0.23, "V": 0.02}, "lowest_empty_state_shares": {"O": 0.27, "Si": 0.01, "Hf": 0.01, "Pb": 0.04, "V": 0.67}, "threshold_shift_V": -0.234, "largest_force_left_eV_per_angstrom": 0.108, "dopants": {"Pb": {"effective_coordination_number": 3.11, "oxygen_bond_angstrom": 2.324, "share_of_its_oxygens_on_Si": 0.47, "share_of_its_oxygens_on_Hf": 0.47}, "V": {"effective_coordination_number": 3.63, "oxygen_bond_angstrom": 1.701, "share_of_its_oxygens_on_Si": 0.25, "share_of_its_oxygens_on_Hf": 0.38}}, "Si_O_Si_bridges": 41, "oxygens_on_one_Si": 14, "O_O_bonds": 0}, "HSE06_on_that_structure": {"vacuum_step_hafnia_less_silica_eV": -0.801, "slab_gap_eV": 3.779}, "structure_from_the_learned_potentials": {"cell_angstrom": [10.5, 10.5, 30.0], "elements": "O Si Si Si O O O Si O O O O O O O Si O O Si Si O O Si O O Si O O Si O Si O Si O Si O O O Si O O O O O Si Si O O O Si O O O O Si O O Si O O O O O Si O Si O Si Si Si O O O O Hf O O O Hf Hf O Hf O Hf Hf O O Hf O O O O Hf O O O O Hf Hf O O O Hf O O Hf O O O O Hf O Hf Hf O O Hf Hf Hf O O O O O O O O O Hf O O Hf Hf Hf Hf O O O O Hf O O O O Pb O O O Pb Pb O O Pb V O O O Pb O V O O Pb", "tags": "0001010110010101001110110111000101111000000100001001010101111010110001011212121111122222121211121222222211212221121212112122121111212212112221111111111111111111111", "positions_angstrom": [[7.743, 0.365, 5.691], [9.655, 6.299, 8.31], [7.18, 1.645, 6.566], [8.132, 7.415, 10.855], [1.966, 5.513, 5.893], [2.838, 3.926, 9.835], [10.245, 7.582, 7.525], [2.518, 9.115, 10.416], [1.94, 0.036, 11.012], [6.762, 8.245, 5.496], [7.498, 1.3, 8.144], [9.873, 0.474, 10.561], [8.402, 5.485, 7.659], [1.517, 6.672, 16.319], [0.429, 5.288, 8.231], [7.552, 2.032, 12.772], [3.124, 0.401, 6.917], [3.268, 7.054, 7.655], [7.913, 4.274, 19.203], [2.094, 3.684, 11.238], [6.706, 7.866, 10.169], [9.973, 4.476, 5.94], [5.172, 7.692, 10.749], [5.374, 7.336, 12.299], [5.882, 6.712, 7.484], [1.536, 6.71, 12.237], [8.842, 8.725, 11.458], [7.303, 10.418, 10.247], [1.796, 0.036, 7.787], [5.55, 1.588, 6.367], [4.544, 6.226, 8.242], [1.762, 7.805, 10.999], [3.195, 3.532, 8.334], [9.128, 6.695, 9.789], [6.279, 6.1, 12.845], [1.415, 5.094, 11.638], [5.706, 4.692, 12.4], [1.057, 1.199, 8.682], [6.973, 10.341, 8.693], [4.412, 6.795, 5.357], [4.245, 4.676, 7.86], [9.366, 8.758, 5.505], [4.045, 2.17, 8.442], [0.102, 6.828, 12.939], [7.913, 9.271, 6.086], [8.308, 4.665, 6.262], [7.144, 5.593, 5.458], [2.264, 9.379, 8.833], [7.756, 6.336, 12.043], [2.872, 6.86, 6.078], [5.365, 10.351, 8.335], [4.634, 6.436, 9.837], [7.734, 9.245, 7.734], [4.134, 8.923, 10.623], [6.051, 6.814, 5.872], [0.969, 2.524, 11.014], [7.751, 3.126, 6.236], [8.586, 10.302, 11.248], [8.087, 2.992, 11.591], [6.479, 7.089, 16.908], [2.791, 6.719, 13.22], [1.903, 3.441, 7.322], [5.916, 1.931, 12.429], [0.908, 4.65, 6.799], [7.841, 2.58, 14.246], [6.048, 5.845, 15.941], [0.64, 10.018, 6.816], [0.274, 8.526, 6.325], [4.538, 0.976, 7.485], [0.851, 1.06, 10.327], [1.712, 7.989, 5.687], [8.187, 0.528, 12.627], [8.861, 4.424, 20.539], [2.146, 5.791, 22.822], [9.658, 2.318, 20.567], [10.119, 2.296, 22.615], [8.752, 0.505, 20.353], [2.146, 9.291, 22.824], [4.847, 2.205, 20.452], [5.135, 5.814, 20.388], [8.585, 9.556, 18.236], [10.214, 6.031, 20.566], [4.154, 7.461, 19.539], [3.612, 9.29, 24.222], [6.276, 0.547, 23.12], [7.392, 2.298, 22.823], [4.864, 5.796, 22.638], [6.276, 7.545, 23.12], [3.483, 10.304, 19.966], [4.907, 0.544, 24.595], [0.718, 0.522, 20.999], [7.722, 4.047, 24.639], [9.989, 9.296, 20.386], [8.874, 7.514, 20.06], [0.865, 4.154, 21.001], [7.389, 9.297, 22.825], [6.157, 7.512, 21.059], [3.612, 2.29, 24.222], [8.869, 2.295, 24.203], [10.161, 7.546, 24.57], [7.721, 0.548, 24.638], [10.117, 5.794, 22.615], [3.611, 5.79, 24.22], [4.864, 9.296, 22.639], [0.765, 7.681, 21.032], [1.875, 0.671, 19.283], [2.464, 7.54, 24.638], [6.22, 9.308, 18.85], [2.464, 4.04, 24.638], [4.907, 7.542, 24.595], [1.032, 0.54, 23.103], [5.391, 1.683, 18.636], [7.609, 7.731, 18.392], [1.032, 4.04, 23.1], [3.652, 4.854, 19.454], [2.464, 0.54, 24.643], [8.251, 3.128, 16.104], [8.869, 5.794, 24.202], [1.899, 3.998, 19.236], [6.847, 5.529, 19.178], [10.162, 4.042, 24.571], [7.782, 2.636, 19.442], [10.159, 0.545, 24.57], [4.907, 4.044, 24.596], [2.919, 2.36, 19.98], [4.865, 2.297, 22.639], [6.008, 0.55, 20.934], [4.408, 5.902, 16.067], [4.975, 9.116, 20.433], [8.853, 4.364, 17.881], [2.147, 2.289, 22.824], [10.454, 5.614, 16.924], [1.031, 7.541, 23.1], [8.868, 9.295, 24.203], [7.251, 0.659, 18.818], [7.391, 5.796, 22.823], [0.697, 5.68, 18.891], [5.804, 3.919, 20.983], [7.722, 7.545, 24.637], [6.276, 4.046, 23.121], [10.117, 9.295, 22.615], [9.98, 1.885, 16.416], [0.721, 9.518, 18.809], [4.672, 2.999, 14.798], [10.248, 9.234, 16.74], [7.339, 1.433, 16.946], [6.53, 6.245, 14.421], [3.895, 0.76, 13.774], [6.214, 3.579, 10.595], [4.93, 1.291, 16.379], [6.685, 4.407, 16.292], [1.453, 3.906, 17.173], [3.438, 7.607, 17.232], [1.136, 2.283, 16.425], [0.453, 2.319, 19.112], [3.163, 3.157, 12.334], [9.654, 4.575, 15.409], [9.638, 4.817, 13.019], [9.253, 7.207, 17.254], [4.35, 2.228, 13.336], [1.639, 2.396, 14.905], [2.162, 1.087, 17.272], [2.713, 5.126, 14.735]]}, "structure_after_r2SCAN": {"cell_angstrom": [10.5, 10.5, 30.0], "elements": "O Si Si Si O O O Si O O O O O O O Si O O Si Si O O Si O O Si O O Si O Si O Si O Si O O O Si O O O O O Si Si O O O Si O O O O Si O O Si O O O O O Si O Si O Si Si Si O O O O Hf O O O Hf Hf O Hf O Hf Hf O O Hf O O O O Hf O O O O Hf Hf O O O Hf O O Hf O O O O Hf O Hf Hf O O Hf Hf Hf O O O O O O O O O Hf O O Hf Hf Hf Hf O O O O Hf O O O O Pb O O O Pb Pb O O Pb V O O O Pb O V O O Pb", "tags": "0001010110010101001110110111000101111000000100001001010101111010110001011212121111122222121211121222222211212221121212112122121111212212112221111111111111111111111", "positions_angstrom": [[7.743, 0.365, 5.691], [9.655, 6.299, 8.31], [7.18, 1.645, 6.566], [8.138, 7.424, 10.845], [1.966, 5.513, 5.893], [2.833, 3.929, 9.832], [10.245, 7.582, 7.525], [2.523, 9.12, 10.415], [1.943, 0.04, 11.01], [6.762, 8.245, 5.496], [7.498, 1.3, 8.144], [9.876, 0.483, 10.557], [8.402, 5.485, 7.659], [1.606, 6.616, 16.335], [0.429, 5.288, 8.231], [7.562, 2.04, 12.782], [3.124, 0.401, 6.917], [3.268, 7.054, 7.655], [7.94, 4.29, 19.206], [2.128, 3.664, 11.252], [6.714, 7.88, 10.154], [9.973, 4.476, 5.94], [5.18, 7.711, 10.734], [5.377, 7.355, 12.283], [5.882, 6.712, 7.484], [1.549, 6.729, 12.242], [8.839, 8.737, 11.453], [7.304, 10.429, 10.247], [1.796, 0.036, 7.787], [5.55, 1.588, 6.367], [4.544, 6.226, 8.242], [1.787, 7.795, 10.984], [3.195, 3.532, 8.334], [9.138, 6.71, 9.783], [6.298, 6.136, 12.835], [1.498, 5.079, 11.706], [5.709, 4.716, 12.458], [1.057, 1.199, 8.682], [6.973, 10.341, 8.693], [4.412, 6.795, 5.357], [4.245, 4.676, 7.86], [9.366, 8.758, 5.505], [4.045, 2.17, 8.442], [0.072, 6.831, 12.85], [7.913, 9.271, 6.086], [8.308, 4.665, 6.262], [7.144, 5.593, 5.458], [2.264, 9.379, 8.833], [7.755, 6.337, 12.01], [2.872, 6.86, 6.078], [5.365, 10.351, 8.335], [4.64, 6.447, 9.834], [7.734, 9.245, 7.734], [4.142, 8.94, 10.606], [6.051, 6.814, 5.872], [0.975, 2.531, 11.016], [7.751, 3.126, 6.236], [8.589, 10.317, 11.246], [8.05, 2.999, 11.582], [6.51, 7.176, 16.861], [2.757, 6.815, 13.272], [1.903, 3.441, 7.322], [5.921, 1.909, 12.49], [0.908, 4.65, 6.799], [7.888, 2.607, 14.239], [6.084, 5.928, 15.902], [0.64, 10.018, 6.816], [0.274, 8.526, 6.325], [4.538, 0.976, 7.485], [0.856, 1.066, 10.327], [1.712, 7.989, 5.687], [8.205, 0.538, 12.631], [8.896, 4.433, 20.533], [2.106, 5.843, 22.854], [9.622, 2.286, 20.588], [10.079, 2.348, 22.648], [8.692, 0.468, 20.288], [2.107, 9.343, 22.857], [4.809, 2.425, 20.448], [5.205, 5.822, 20.404], [8.395, 9.661, 17.906], [10.225, 6.048, 20.572], [4.259, 7.312, 19.408], [3.572, 9.342, 24.255], [6.237, 0.599, 23.153], [7.352, 2.35, 22.855], [4.824, 5.848, 22.67], [6.237, 7.597, 23.153], [3.303, 9.909, 19.716], [4.867, 0.596, 24.627], [0.671, 0.545, 21.024], [7.683, 4.099, 24.671], [9.976, 9.304, 20.496], [8.886, 7.575, 20.016], [0.889, 4.199, 21.047], [7.349, 9.348, 22.858], [6.103, 7.554, 21.099], [3.572, 2.342, 24.255], [8.829, 2.347, 24.235], [10.121, 7.597, 24.602], [7.681, 0.6, 24.67], [10.078, 5.846, 22.648], [3.571, 5.842, 24.252], [4.824, 9.348, 22.672], [0.752, 7.706, 21.063], [1.839, 0.585, 19.266], [2.424, 7.592, 24.671], [6.225, 9.34, 18.917], [2.424, 4.092, 24.67], [4.868, 7.594, 24.628], [0.992, 0.592, 23.136], [5.306, 1.718, 18.663], [7.645, 7.822, 18.314], [0.992, 4.092, 23.133], [3.795, 4.484, 19.714], [2.424, 0.592, 24.676], [8.257, 3.181, 16.101], [8.829, 5.846, 24.235], [1.9, 3.908, 19.326], [6.877, 5.543, 19.158], [10.123, 4.094, 24.604], [7.776, 2.653, 19.448], [10.12, 0.597, 24.603], [4.868, 4.096, 24.629], [2.86, 2.176, 20.081], [4.825, 2.349, 22.672], [5.836, 0.61, 20.941], [4.453, 5.973, 16.037], [4.951, 9.15, 20.437], [8.888, 4.369, 17.888], [2.107, 2.341, 22.857], [10.518, 5.633, 16.964], [0.992, 7.593, 23.133], [8.828, 9.346, 24.235], [7.191, 0.707, 18.781], [7.351, 5.848, 22.856], [0.77, 5.652, 18.94], [5.979, 3.986, 21.063], [7.682, 7.597, 24.67], [6.237, 4.098, 23.154], [10.077, 9.347, 22.648], [9.96, 1.902, 16.434], [0.519, 9.562, 18.816], [4.653, 2.855, 14.848], [10.208, 9.337, 16.661], [7.244, 1.571, 16.94], [6.586, 6.342, 14.396], [3.87, 0.64, 13.729], [6.134, 3.572, 10.657], [4.904, 1.197, 16.421], [6.73, 4.501, 16.247], [1.507, 3.871, 17.24], [3.498, 7.694, 17.217], [1.127, 2.291, 16.444], [0.423, 2.344, 19.152], [3.218, 3.087, 12.299], [9.727, 4.606, 15.425], [9.672, 4.819, 13.04], [9.333, 7.24, 17.266], [4.331, 2.124, 13.363], [1.642, 2.396, 14.926], [2.12, 1.066, 17.287], [2.746, 5.177, 14.754]]}, "run_times": ["melt and quench of 2 cells with the learned potential PET-MAD, 64 runs (163 atoms): 3,244 to 5,828 s each on 4 vCPUs (AMD EPYC, Intel Xeon).", "r²SCAN relaxation, 127 runs (163 atoms): 108 to 819 s each on 16 vCPUs (AMD EPYC, Intel Xeon).", "HSE06 single point, 4 runs (163 atoms): 756 to 891 s each on 16 vCPUs (AMD EPYC)."]}